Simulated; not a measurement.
{"formula": "Nb2P4O15", "space_group": "P-1", "property": "band gap under pressure", "method": {"name": "r²SCAN, from cells of slightly less and more volume with the shape and atoms relaxed, at 0 K", "program": "dft", "known_error": "In our tests of r²SCAN on nine mostly stiff crystals without moments, the gap's dE/d ln V was on average 1.0 eV from the measured one and its dE/dP 7 meV per GPa, though a soft crystal's error per GPa can be many times that."}, "notes": ["The remaining notes are on the crystal's structure and ground state.", "In a wide-gap oxide of Ti, V, Nb, Ta, Mo or W, the gap in r²SCAN is typically 0 to 15% below the measured edge of absorption, by our tests."], "caution": "Some of these results are doubtful; see the notes after them.", "structure": {"cell": {"a": 6.686, "b": 8.428, "c": 11.06, "alpha": 74.47, "beta": 89.27, "gamma": 89.57}, "sites": [["Nb", "2i", 0.2358, 0.2933, 0.154], ["Nb", "2i", 0.2551, 0.2974, 0.6471], ["P", "2i", 0.0609, 0.6825, 0.5955], ["P", "2i", 0.1199, 0.9137, 0.1206], ["P", "2i", 0.3785, 0.9163, 0.6223], ["P", "2i", 0.4418, 0.6803, 0.1032], ["O", "1a", 0, 0, 0], ["O", "1f", 0.5, 0, 0.5], ["O", "2i", 0.0038, 0.2099, 0.791], ["O", "2i", 0.0193, 0.3181, 0.5314], ["O", "2i", 0.0266, 0.3331, 0.0662], ["O", "2i", 0.1, 0.2747, 0.3206], ["O", "2i", 0.1759, 0.5282, 0.6578], ["O", "2i", 0.2104, 0.8333, 0.5618], ["O", "2i", 0.2166, 0.0443, 0.1711], ["O", "2i", 0.2752, 0.049, 0.6695], ["O", "2i", 0.2931, 0.8323, 0.0586], ["O", "2i", 0.3212, 0.5254, 0.1525], ["O", "2i", 0.4335, 0.3371, 0.533], ["O", "2i", 0.4401, 0.3166, 0.0143], ["O", "2i", 0.4303, 0.2816, 0.7961], ["O", "2i", 0.4987, 0.7972, 0.7155]], "relaxed_in": "r²SCAN", "starting_structure": "a calculated one from the Open Quantum Materials Database"}, "values": {"gap_slope_with_pressure_meV_per_GPa": null, "gap_slope_with_log_volume_eV": null, "least_direct_gap_slope_with_log_volume_eV": null, "hydrostatic_bulk_modulus_GPa": null}, "ground_state": {"method": "r²SCAN", "program": "dft", "energy_above_hull_meV_per_atom": 16, "band_gap_eV": 4.07, "magnetic_order": "none"}, "notes_on_the_results": {"notes": ["Under pressure the structure rearranges, with atoms moving by up to 0.21 Å, so the numbers that follow may be far off, and don't count as results. With 2% less and more volume (steps of 0.02 in ln V), and the shape and atoms relaxed, the pressure changes by +0.94 and −1.04 GPa, which is a bulk modulus of 49.6 GPa. Each 1% of volume changes a by 0.40%, b by 0.21% and c by 0.34%, and the angles too. The r²SCAN gap changes by +51 meV when squeezed and by −45 meV when stretched, so dE/d ln V is −2.40 eV and dE/dP is 48.4 meV per GPa. The least direct gap changes by +67 meV when squeezed and by −69 meV when stretched, so its dE/d ln V is −3.41 eV and its dE/dP is 68.8 meV per GPa.", "Its elastic constants didn't settle whether the structure is mechanically stable, and these results are for it with its symmetry kept."]}, "run_times": {"this_property": ["r²SCAN relaxation in a fixed cell, 11 runs (42 atoms, 72 k-points): from 61 s (1 step) to 3.8 min (6 steps) on 16 vCPUs, summing to 24 min.", "r²SCAN single point with band energies, 3 runs (42 atoms, 18 k-points, bands at 50 k-points): 25 to 48 s each on 16 vCPUs, summing to 1.7 min.", "Together these used 7.0 vCPU-hours."]}}